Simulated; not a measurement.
{"formula": "Rb3La2YSe6", "space_group": "C2/m", "property": "band gap", "method": {"name": "HSE06, without phonons or spin–orbit coupling, but for the values that name the coupling", "program": "dft", "known_error": "In our tests on 150 semiconductors to which it gave 1 to 4 eV, HSE06 missed the measured gap by 0.3 eV on average, and was up to about 1 eV too narrow in ionic ones."}, "notes": ["The change that spin–orbit coupling makes to the gap is from HSE06 made self-consistent with it.", "In our tests on 16 gaps under 4 eV, HSE06 with the coupling was 0.2 eV narrower than measured on average, and it can be 1 eV narrower in an ionic crystal.", "Coordinates of k are in the reciprocal axes of the conventional cell."], "values": {"band_gap_eV": 2.93, "gap_type": "indirect", "valence_top_at": "Γ", "conduction_bottom_at": "zone-boundary point k = (0, 1, 0)", "least_direct_gap_eV": 3.22, "least_direct_gap_at": "zone-boundary point k = (0.5, 0.5, −0.5)", "band_gap_with_spin_orbit_eV": 2.78, "least_direct_gap_with_spin_orbit_eV": 3.19}, "structure": {"cell": {"a": 7.553, "b": 13.082, "c": 8.282, "beta": 107.72}, "sites": [["Rb", "2a", 0, 0, 0], ["Rb", "4g", 0, 0.3311, 0], ["La", "4h", 0, 0.1665, 0.5], ["Y", "2d", 0, 0.5, 0.5], ["Se", "4i", 0.246, 0, 0.7028], ["Se", "8j", 0.2283, 0.3391, 0.7021]], "relaxed_in": "r²SCAN+rVV10", "starting_structure": "a calculated one from the Alexandria database"}, "ground_state": {"method": "r²SCAN+rVV10", "program": "dft", "energy_above_hull_meV_per_atom": 6, "band_gap_eV": 2.48, "magnetic_order": "none"}, "run_times": {"this_property": ["HSE06 single point with band energies, 2 runs (12 atoms): 9 s (12 k-points, bands at 3 k-points) and 32 s (3×3×3 k-mesh, bands at 5 k-points) on 16 vCPUs.", "r²SCAN+SOC single point with band energies (12 atoms, 3×3×3 k-mesh, with a search for the band edges over many further k-points): 16 s on 16 vCPUs (Intel Xeon).", "HSE06+SOC single point with band energies (12 atoms, 12 k-points, bands at 1 k-point): 62 s on 32 vCPUs (Intel Xeon).", "r²SCAN single point, 2 runs (12 atoms): 10 s (3×3×3 k-mesh) and 23 s (100 k-points) on 4 vCPUs (Intel Xeon).", "r²SCAN single point with band energies (12 atoms, 3×3×3 k-mesh, bands at 77 k-points): 22 s on 16 vCPUs (Intel Xeon).", "r²SCAN single point with band energies, 2 runs (12 atoms, 3×3×3 k-mesh): 29 s (bands at 36 k-points) and 34 s (bands at 34 k-points) on 4 vCPUs (Intel Xeon).", "Together these used 61 vCPU-minutes."]}}